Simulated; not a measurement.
{"formula": "LuSBr", "space_group": "Pmmn", "property": "dielectric response", "method": {"name": "r²SCAN perturbation theory for the field, and r²SCAN+rVV10 finite displacements for the vibrations, at 0 K", "program": "dft", "known_error": "In our tests against measurements, in r²SCAN, electronic permittivities of main-group and closed-shell compounds were typically 4% too high (65 crystals), and static ones under 20 were 4% off (85, mostly measured at room temperature)."}, "notes": ["The indices and the reflectance, at normal incidence, hold well below the gap and above the vibrations, and the polarisability is by Clausius and Mossotti's relation. A single permittivity is a mean over directions, and the single index and the reflectance follow from the mean electronic permittivity. The principal indices are listed lowest first, and the birefringence is their spread.", "Tensors have x along a and y in the plane of a and b, and a Born tensor is that of the atom at its site's listed position, with a row for each direction of the field.", "The listed frequencies are harmonic, at Γ and transverse, with each degenerate set given once. Stability away from Γ wasn't calculated.", "The remaining notes are on the crystal's structure and ground state.", "The gap in r²SCAN+rVV10 is typically 20 to 30% too narrow, by our tests."], "caution": "The crystal's structure or ground state is in some doubt; see the notes after the results.", "values": {"static_permittivity": 9.57, "electronic_permittivity": 4.44, "ionic_permittivity": 5.14, "refractive_index": 2.11, "principal_refractive_indices": [1.939, 2.167, 2.204], "birefringence": 0.265, "reflectance_below_the_gap": 0.127, "electronic_polarisability_Å3_per_formula_unit": 10.5, "static_permittivity_tensor": [[11.4, 0, 0], [0, 12.1, 0], [0, 0, 5.19]], "electronic_permittivity_tensor": [[4.7, 0, 0], [0, 4.86, 0], [0, 0, 3.76]], "born_charges_e": [{"site": "Lu", "mean": 3.56, "tensor": [[4.06, 0, 0], [0, 4.08, 0], [0, 0, 2.53]]}, {"site": "S", "mean": -2.33, "tensor": [[-2.23, 0, 0], [0, -3.52, 0], [0, 0, -1.26]]}, {"site": "Br", "mean": -1.22, "tensor": [[-1.83, 0, 0], [0, -0.56, 0], [0, 0, -1.27]]}], "infrared_active_frequencies_cm-1": [54, 127, 169, 197, 250, 256], "permittivity_that_each_adds": [0.93, 1.27, 0.28, 0.96, 1.5, 0.2], "other_optical_frequencies_cm-1": [63, 71, 76, 85, 135, 191, 229, 234, 328], "highest_polar_longitudinal_frequency_cm-1": 348}, "structure": {"origin_choice": 2, "cell": {"a": 3.928, "b": 5.26, "c": 7.991}, "sites": [["Lu", "2a", 0.25, 0.25, 0.1355], ["S", "2b", 0.25, 0.75, 0.0922], ["Br", "2b", 0.25, 0.75, 0.6246]], "relaxed_in": "r²SCAN+rVV10", "starting_structure": "a calculated one from the Materials Project"}, "ground_state": {"method": "r²SCAN+rVV10", "program": "dft", "energy_above_hull_meV_per_atom": 0, "magnetic_order": "none"}, "notes_on_the_results": {"notes": ["Light that passes straight through the layers has indices of 2.167 and 2.204, which differ by 0.037.", "For a field straight across the layers the static permittivity is 5.19. Of the 5.14 that the ions add to the mean permittivity, 1.50 comes from the vibration at 250 cm⁻¹ (kinetic energy 87% S and 13% Lu), 1.27 from that at 127 cm⁻¹ (70% Br and 30% Lu) and 0.96 from that at 197 cm⁻¹ (89% S). The lowest vibration that adds 0.1 or more is at 54 cm⁻¹ (72% Br and 26% Lu), and adds 0.93. The polar vibrations' mean frequency, weighted by what each adds and taken over inverse squares, is 106 cm⁻¹.", "The lowest optical vibration's kinetic energy is 72% Br and 26% Lu, and the highest one's 97% S.", "The structure's symmetry forbids piezoelectricity.", "The remaining notes are on the crystal's structure and ground state.", "Learned potentials relaxed some other structures of this formula and put them higher, and DFT didn't calculate them, so one may still be lower."]}, "run_times": {"this_property": ["r²SCAN+rVV10 finite-difference Γ-point phonons with their ground state (6 atoms, 48 k-points): 16 s on 16 vCPUs (AMD EPYC).", "r²SCAN DFPT permittivity and Born charges with their ground state (6 atoms, 48 k-points, further k-points of its own for the field's response): 44 s on 4 vCPUs (AMD EPYC).", "Together these used 7.2 vCPU-minutes."]}}